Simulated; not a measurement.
{"formula": "Zr3Cu4Si4", "space_group": "Immm", "property": "surface energy and work function", "of": {"face": "(0 0 1)", "terminations": ["ZrSi2, with Zr at 1.64 Å beneath it as cut", "Zr, with 2 Cu at 0.58 Å beneath it as cut"]}, "method": {"name": "r²SCAN on a slab", "program": "dft", "known_error": "In our r²SCAN tests, work functions were 0.2 eV too low on average and up to 0.7 (37 faces of 16 crystals), and five elements' mean surface energies within 21% of measurement; compounds' are untested."}, "notes": ["The surface stress is rough: in our test on one face of a metal, it went from 0.8 to 1.9 N/m with the mesh and the thickness.", "The cut breaks 20.0 Zr–Si (2.81 to 2.83 Å), 16.0 Zr–Cu (3.20 Å), 12.0 Zr–Zr (3.27 to 3.58 Å) and 8.0 Cu–Si (2.34 Å) bonds per nm², for the two new faces together.", "The slab's two sides differ, so its energy and stress are their means, and any pair of numbers is in the order of the terminations.", "The slab is bare and stoichiometric. A learned potential (PET-OMat) chose its cut and starting positions, from which r²SCAN relaxed it, with its middle held. A reconstruction may have been missed, and no other thickness was tried."], "structure": {"cell": {"a": 3.929, "b": 6.366, "c": 13.064}, "sites": [["Zr", "2a", 0, 0, 0], ["Zr", "4j", 0.5, 0, 0.3747], ["Cu", "8l", 0, 0.3082, 0.3305], ["Si", "4h", 0, 0.1907, 0.5], ["Si", "4i", 0, 0, 0.2155]], "relaxed_in": "r²SCAN", "starting_structure": "a calculated one from the Materials Project", "slab": {"atoms": 22, "thickness_A": 13.1, "surface_cell": {"a": 3.93, "b": 6.37, "gamma": 90.0}}}, "values": {"mean_surface_energy_J_per_m2": 1.88, "work_function_eV": [4.48, 3.66], "mean_tensile_surface_stress_averaged_over_directions_N_per_m": 2.1, "outer_atoms_move_out_from_slab_middle_A": [{"Zr": -0.15, "Si": 0.03}, {"Zr": -0.14}]}, "ground_state": {"method": "r²SCAN", "program": "dft", "energy_above_hull_meV_per_atom": 0, "magnetic_order": "none"}, "notes_on_the_results": {"notes": ["Another cut of this face gives 1.93 J/m², as the mean of its two sides."]}, "run_times": {"this_property": ["The learned potential PET-OMat, first guess at the structure, which DFT may not use (11 atoms): 10 s on 4 vCPUs (Intel Xeon).", "The learned potential PET-OMat, screening and relaxations of candidate slabs, 3 runs (at most 112 atoms): from 32 s (1 face) to 5.2 min (13 faces) on 16 vCPUs (AMD EPYC), summing to 6.7 min.", "r²SCAN relaxation in a fixed cell, 4 runs (cell with vacuum): from 35 s (22 atoms, 60 k-points, 5 steps) to 2.0 min (66 atoms, 18 k-points, 5 steps) on 16 vCPUs (AMD EPYC), summing to 5.1 min.", "r²SCAN single point, 8 runs: from 30 s (22 atoms, 126 k-points, cell with vacuum) to 2.0 min (55 atoms, 48 k-points, cell with vacuum) on 16 vCPUs (AMD EPYC), summing to 8.9 min.", "Together these used 5.5 vCPU-hours.", "These runs were for 4 cuts of its faces together."]}}